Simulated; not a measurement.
{"formula": "YAgP2S6", "space_group": "P-31c", "property": "relaxed structure and formation energy", "method": {"name": "r²SCAN+rVV10", "program": "dft", "known_error": "On layered crystals in our tests, it missed measured formation enthalpies by 0.08 eV per atom and volumes by 1.9% on average. Its competing phases and elements may have used any of our builds. Put on one zero, their energies agreed within 0.13 meV per atom in nine of ten, but about one magnetic run in fifty ended in another state."}, "notes": ["A learned potential took the relaxation's first steps, and DFT finished it. No distortion of lower symmetry was looked for, except any that an order of spins or orbitals brings, so the crystal may be unstable against one.", "The hull is built from a list of measured and predicted phases of these elements, in the same method. Most of those were relaxed by a learned potential and then loosely by DFT, which in a few left the potential's cell as it was.", "In our tests the cohesive energies of 22 transition metals missed by 0.4 eV per atom on average, and a compound carries its elements' errors in proportion.", "Through its 6 S, Ag shares edges with 3 Y, and corners with 6 P. Through its 6 S, Y shares edges with 3 Ag, and corners with 6 P. Through its 3 S, P shares corners with 3 Ag and 3 Y.", "Our list of phases has no other structure of this formula, so none was compared.", "r²SCAN+rVV10 puts Cu's and Ag's filled d levels too high, so such a compound's gap is typically 0.6 to 1.1 eV too narrow, and can close."], "structure": {"cell": {"a": 6.312, "c": 13.005}, "sites": [["Ag", "2c", "1/3", "2/3", 0.25], ["Y", "2a", 0, 0, 0.25], ["P", "4f", "1/3", "2/3", 0.664], ["S", "12i", 0.0289, 0.3555, 0.6193]], "relaxed_in": "r²SCAN+rVV10", "before_relaxation": {"source": "a guess, made by putting other elements into another crystal's structure, and relaxing or resizing it with learned potentials", "space_group": "P-31c", "cell": {"a": 6.359, "c": 13.632}, "sites": [["Ag", "2c", "1/3", "2/3", 0.25], ["Y", "2a", 0, 0, 0.25], ["P", "4f", "1/3", "2/3", 0.6678], ["S", "12i", 0.0319, 0.3574, 0.6253]]}}, "values": {"formation_energy_eV_per_atom": -0.835, "energy_above_hull_meV_per_atom": 3, "cohesive_energy_eV_per_atom": 4.14, "band_gap_eV": 2.41, "gap_is_direct": false, "least_direct_gap_eV": 2.48, "density_g_per_cm3": 3.34, "volume_Å3_per_atom": 22.44, "magnetic_order": "none", "dimensions_of_bonding": 2, "is_polar": false, "nearest_neighbours_Å": {"P–S": 2.03, "Y–S": 2.75, "Ag–S": 2.8}, "neighbours": {"Ag": "6 S at 2.80 Å [AgS₆ octahedron, angles 87 to 97°]", "Y": "6 S at 2.75 Å [YS₆ octahedron, angles 86 to 99°]", "P": "3 S at 2.03 Å and 1 P at 2.24 Å", "S": "1 P at 2.03 Å, 1 Y at 2.75 Å and 1 Ag at 2.80 Å"}, "shortest_distances_of_other_pairs_Å": {"Ag–Y": 3.64}, "lowest_mixture_of_other_formulas": [{"formula": "YPS4", "space_group": "I4_1/acd", "share_of_atoms": 0.6, "formation_energy_eV_per_atom": -1.235, "structure_is_from": "the Materials Project"}, {"formula": "Ag2PS3", "space_group": "P2_12_12_1", "share_of_atoms": 0.3, "formation_energy_eV_per_atom": -0.262, "structure_is_from": "the Materials Project"}, {"formula": "PS", "space_group": "P2_1/c", "share_of_atoms": 0.1, "formation_energy_eV_per_atom": -0.182, "structure_is_by_analogy": true}], "energy_above_that_mixture_meV_per_atom": 3}, "notes_on_the_results": {"notes": ["The strongest bonds, judged by their lengths, form layers, and the shortest contact between those is S–S at 3.71 Å.", "The formation energy is relative to fcc Ag, hcp Y (ferromagnetic in r²SCAN+rVV10, unlike the real metal; the moments lower that metal by about 40 meV per Y atom), black P (measured enthalpies usually start from red P or else from white P, which lies higher) and orthorhombic S₈.", "The PS in the mixture lies 24 meV per atom below a measured form, which is in space group C2/c (COD 2106562).", "The relaxed crystal is itself among the listed phases, one built by analogy with a form of ErAgP₂Se₆.", "No moments survive from a start with parallel spins.", "The band gap is indirect, from a point near k = (0.22, 0.22, 0.15) to a point near k = (0.64, −0.29, 0.11). At their nearest, the two edges' k-points lie 0.25 Å⁻¹ apart. The least direct gap lies at a point near k = (0.29, 0.29, 0.06). Here k is in the reciprocal axes of the conventional cell."]}, "run_times": {"relaxation_and_ground_state": ["The learned potential PET-MAD, first guess at the structure, which DFT may not use (20 atoms): 15 s on 4 vCPUs (AMD EPYC).", "r²SCAN+rVV10 single point (20 atoms, 32 k-points, spin-polarised): 16 s on 4 vCPUs (AMD EPYC).", "r²SCAN+rVV10 relaxation, 2 runs (20 atoms): 11 s (108 k-points, 2 steps) and 14 s (32 k-points, 7 steps) on 16 vCPUs (AMD EPYC).", "r²SCAN+rVV10 single point with band energies, 3 runs (20 atoms, 32 k-points): from 7 s (bands at 11 k-points) to 12 s (bands at 29 k-points) on 16 vCPUs (AMD EPYC), summing to 30 s.", "Together these used 17 vCPU-minutes."]}}